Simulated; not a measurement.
{"step": "Al(N(CH3)2)2F* → Al(N(CH3)2)2* + F*", "face": "Al₃Ta(110)", "about": "Part of a network of reactions for the thermal atomic layer deposition of Al3Ta on itself. The slab was cut from the crystal at rev-vdW-DF2's lattice (a = 3.846, c = 8.550 Å), and is 8.1 Å thick, with its lowest 57% of atoms held and Al outermost. In rev-vdW-DF2 it had the lowest surface energy of 23 endings of 9 low-index faces that aren't polar, each in its smallest cell, at chemical potentials midway between those of the film's equilibria with its two neighbouring solids. In rev-vdW-DF2's tests of this slab with Cl, CO and an adatom, a finer k-mesh than the energies' moved an energy of adsorption by up to 0.01 eV (0.7%), a wider cell (where the site was the same) by 0.01 eV (0.6%), and more held layers by 0.04 eV (2.3%), where the percentages are of those energies' mean size.", "method": "Plane-wave PAW DFT in our DFT code. rev-vdW-DF2 made the structures and vibrations, from starts that learned potentials proposed, and r²SCAN+rVV10, optB88-vdW and RPBE are single points on those structures. optB88-vdW is close kin to rev-vdW-DF2, so their agreement shows little, and RPBE has no dispersion, so it binds large fragments too weakly. A star marks what is adsorbed. Each fragment is alone in its cell on a clean face, where a film that grows is crowded and rough. Energies are electronic, with no zero-point energy unless they say so. The slab is Al66Ta18, with its lowest 48 atoms held, in a cell of 1.40 nm² by 25 Å, with a dipole correction. Its k-mesh is 2×2 shifted for structures and 3×3 for energies, which are extrapolated from a Gaussian smearing of 0.2 eV. Each energy had a search for lower electronic states. rev-vdW-DF2's also tested for a magnet, and the other methods have spin only where it found one. Wavenumbers are with the slab held still, so by the reduced mass the stretch of a bond to one of its atoms is too low, by up to about half where that atom is much the lighter. Reactants and products are each at their lowest found, and apart, from runs that aren't among those timed here. Free molecules and solids were relaxed in rev-vdW-DF2 too, in cells and meshes of their own, and each method has one cutoff for them and the slab. Atoms count as bonded within 1.22 times the sum of their covalent radii plus 0.1 Å, and hollows of different stacking aren't told apart.", "search": "The learned potential PET-MAD began 18 scans and 40 guesses with the bonds half made, and refined the lowest, which it also tried at 24 other places. Another learned potential climbed from 32 copies of the lowest tops. DFT tried 2 of the lowest paths, and a lower one may exist. Moves between sites and conformers are taken to be faster than the step. One calculator jumped between all these structures, which is the likely cause of any warning on its trajectory's energy.", "known_errors": ["Against 15 barriers of small molecules on Ru, Rh, Ir and NiAl, derived from measurements (three are those of functionals that match molecular beams, one of them RPBE), the mean absolute error was 0.41 eV (46% of the mean size) in rev-vdW-DF2, 0.50 (55%) in r²SCAN+rVV10, 0.35 (39%) in optB88-vdW and 0.16 (18%) in RPBE. On average rev-vdW-DF2 put the 7 from the gas 0.56 eV (77%) too low, the 5 splittings on the surface 0.29 eV (31%) too low and the 3 recombinations 0.28 eV (22%) too high. In rev-vdW-DF2, 29 differences between them of over 0.2 eV (0.87 on average) were 58% off, and 86% had the right sign. So rev-vdW-DF2 missed our pass mark (0.2 eV and 25%, with differences under 50% off and 85% right in sign). RPBE met it. Trends between faces are barely tested. No measured case had a halogen, a precursor or a large ligand, or was on Mo or a silicide.", "In all 26 whole reactions that were checked against tabulated enthalpies (of metal halides, carbonyls and RuO₄), all four methods put the way from the gaseous precursor to the film too far uphill, by a mean 1.6 to 1.9 eV a molecule (47% to 57% of the mean size). Their spread doesn't show this error, and how it's shared among the steps is unknown.", "A random 162 steps were searched again on PET-MAD alone, about three times as hard and from another seed. In rev-vdW-DF2 its top was over 0.1 eV lower (about 14% of a typical barrier) in 24, and that much higher in 11. Only 10 of the lower ones were converged saddles that lead to the products, and those were at most 0.5 eV lower.", "As a test of the program alone, VASP made r²SCAN+rVV10 single points on the same structures for 1099 steps of smaller fragments without spin. Its barriers differed from our DFT code's by a mean 0.004 eV (0.6% of their mean size), and by at most 0.03."], "outcome": "The top is a saddle that was converged on DFT's forces, with a negative curvature along its mode. DFT relaxations from its two sides gave the structures before and after it. Those could stop at 0.05 eV/Å, so either may be a shelf and no true minimum.", "top_above_the_reactants_eV": {"rev-vdW-DF2": 0.79, "r²SCAN+rVV10": 0.92, "optB88-vdW": 0.8, "RPBE": 0.7, "range": "0.22 eV, 27% of their mean size (0.13 eV without RPBE)"}, "top_above_the_free_molecule_eV": {"rev-vdW-DF2": -2.31, "r²SCAN+rVV10": -2.46, "optB88-vdW": -2.31, "RPBE": -0.96, "range": "1.50 eV, 75% of their mean size (0.15 eV without RPBE)", "signs": "agree"}, "reaction_energy_eV": {"rev-vdW-DF2": 0.77, "r²SCAN+rVV10": 0.9, "optB88-vdW": 0.81, "RPBE": 0.64, "range": "0.26 eV, 33% of their mean size (0.13 eV without RPBE)", "signs": "agree"}, "rates": {"about": "By transition-state theory, at kT/h over the highest in free energy of the top and the two sides, with no tunnelling, diffusion or count of equivalent paths. Where two fragments meet, a constant is per site, and is to be multiplied by both coverages. The adsorbate's atoms vibrate harmonically on a rigid slab, with imaginary modes and those under 50 cm⁻¹ raised to that, which understates the entropy of what is loosely bound.", "°C": [200, 300, 400], "forward": {"rev-vdW-DF2_zero_point_change_to_the_top_eV": -0.03, "rev-vdW-DF2_prefactor_over_the_top_at_300_°C_per_s": "1.6e+13", "log10_rate_constant_per_s": {"rev-vdW-DF2": [5.1, 6.5, 7.6], "r²SCAN+rVV10": [3.7, 5.4, 6.6], "optB88-vdW": [4.9, 6.4, 7.5], "RPBE": [6.0, 7.3, 8.2], "range": [2.3, 1.9, 1.6], "range_without_RPBE": [1.4, 1.1, 1.0]}}, "backward": {"rev-vdW-DF2_zero_point_change_to_the_top_eV": 0.0, "rev-vdW-DF2_prefactor_over_the_top_at_300_°C_per_s": "2.7e+12", "log10_rate_constant_per_s": {"rev-vdW-DF2": [12.2, 12.3, 12.3], "r²SCAN+rVV10": [12.2, 12.2, 12.3], "optB88-vdW": [12.4, 12.4, 12.4], "RPBE": [11.7, 11.9, 12.0], "range": [0.7, 0.5, 0.4], "range_without_RPBE": [0.2, 0.2, 0.1]}}, "from_the_gas": {"about": "Of an ideal gas that is trapped at every collision, and then either leaves or takes this step, on 15 sites a nm².", "collisions_per_site_and_s_at_10_Pa": [7000.0, 6300.0, 5800.0], "log10_chance_per_collision": {"rev-vdW-DF2": [0.0, 0.0, 0.0], "r²SCAN+rVV10": [0.0, 0.0, 0.0], "optB88-vdW": [0.0, 0.0, 0.0], "RPBE": [0.0, 0.0, -0.2], "range": [0.0, 0.0, 0.2], "range_without_RPBE": [0.0, 0.0, 0.0]}}}, "in_rev-vdW-DF2": {"apart": {"Al(N(CH3)2)2F*": "Al to 3 Al and 1 Ta; N to 1 Al (×2); F to 1 Al", "Al(N(CH3)2)2*": "Al to 4 Al and 1 Ta; N to 1 Al (×2)", "F*": "F to 2 Al"}, "along_the_path": {"before": {"eV_against_the_top_on_the_structures_mesh": -0.78, "parting_Al1–F20_Å": 1.84, "bonded": "Al to 3 Al and 1 Ta; N to 1 Al (×2); F to 1 Al"}, "top": {"eV_against_the_top_on_the_structures_mesh": 0.0, "parting_Al1–F20_Å": 3.14, "bonded": "Al to 4 Al and 1 Ta; N to 1 Al (×2); F to 2 Al"}, "after": {"eV_against_the_top_on_the_structures_mesh": -0.04, "parting_Al1–F20_Å": 3.45, "bonded": "Al to 4 Al and 1 Ta; N to 1 Al (×2); F to 2 Al"}}, "at_the_top": {"bonds_to_the_slab_Å": {"Al1–Ta(s)": [2.59], "Al1–Al(s)": [2.76, 2.79, 2.84, 2.96], "N6–Al(s)": [2.14], "N15–Al(s)": [2.13], "F20–Al(s)": [1.83, 2.27]}, "own_bonds_Å": {"Al1–N6": 1.95, "C2–N6": 1.48, "N6–C7": 1.48, "Al1–N15": 1.95, "C11–N15": 1.48, "N15–C16": 1.48}, "bader_charge_e": "not given, as its basins were doubtful", "work_function_eV": {"clean": 4.01, "with_it": 3.26}, "d_band_centre_of_the_bonded_atoms_when_clean_eV": 0.47, "largest_move_of_a_slab_atom_Å": 0.2, "wavenumbers_cm-1": "120i 80 86 103 105 122 137 164 176 193 199 227 233 239 252 268 283 333 374 392 402 421 505 543 884 886 1017 1020 1073 1075 1089 1093 1135 1135 1206 1208 1385 1387 1411 1413 1416 1417 1433 1435 1439 1441 1454 1459 2885 2890 2896 2900 2938 2943 2951 2951 2964 2974 3015 3036", "structure_Å": "Al1 0.00 0.00 1.29; C2 0.46 -2.32 3.09; H3 -0.49 -2.70 2.68; H4 1.13 -3.19 3.25; H5 0.26 -1.85 4.07; N6 1.09 -1.36 2.16; C7 2.34 -0.86 2.77; H8 2.83 -0.14 2.09; H9 3.05 -1.69 2.95; H10 2.14 -0.37 3.73; C11 -0.42 2.36 3.00; H12 -0.19 1.94 4.00; H13 0.53 2.69 2.53; H14 -1.05 3.25 3.14; N15 -1.10 1.36 2.15; C16 -2.34 0.93 2.84; H17 -2.10 0.47 3.82; H18 -2.99 1.80 3.02; H19 -2.88 0.20 2.24; F20 -2.44 -1.96 1.52; Ta(s) -0.05 -0.09 -1.29; Al(s) 1.36 -2.17 0.19; Al(s) -1.44 2.07 0.18; Al(s) -1.45 -2.23 0.01; Al(s) 1.38 2.08 -0.06; Al(s) -4.12 -2.23 0.03"}}, "notes": ["No barrier was sought between the gas and its adsorbed state."], "run_times": ["a search for a fragment's poses with the learned potential PET-MAD (104 atoms): 947 s on 16 vCPUs (Intel Xeon).", "a search for a step's saddles with the learned potential PET-MAD (104 atoms): 754 s on 16 vCPUs (Intel Xeon).", "rev-vdW-DF2 search for a saddle and its ends in our DFT code, with the learned potential PET-MAD choosing the steps (104 atoms): 793 s on 16 vCPUs (Intel Xeon).", "rev-vdW-DF2 relaxation of a slab in our DFT code (84 atoms): 35 s on 16 vCPUs (AMD EPYC).", "rev-vdW-DF2 single point on a slab in our DFT code, with a search for lower electronic states, 3 runs (84 to 104 atoms): 18 to 775 s each on 16 vCPUs (AMD EPYC, Intel Xeon).", "r²SCAN+rVV10 single point on a slab in our DFT code, with a search for lower electronic states, 2 runs (84 to 104 atoms): 126 to 661 s each on 16 vCPUs (AMD EPYC, Intel Xeon).", "optB88-vdW single point on a slab in our DFT code, with a search for lower electronic states, 2 runs (84 to 104 atoms): 29 to 54 s each on 16 vCPUs (AMD EPYC).", "RPBE single point on a slab in our DFT code, with a search for lower electronic states, 2 runs (84 to 104 atoms): 28 to 38 s each on 16 vCPUs (AMD EPYC).", "searches for saddles and their ends with a learned potential, and not DFT (104 atoms): 20 s on one shared H100.", "rev-vdW-DF2 force constants of an adsorbate by finite differences in our DFT code, 4 runs (104 atoms): 449 to 2,109 s each on 16 vCPUs (AMD EPYC, Intel Xeon)."]}